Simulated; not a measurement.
{"formula": "SrTcF6", "space_group": "R-3m", "property": "electric field gradients and quadrupole couplings", "method": {"name": "r²SCAN", "program": "dft", "known_error": "In our tests on 74 crystals, none a known magnet or with a U, 83 quadrupole couplings lay typically 10% from the measured ones, but small ones can be far off, and in four salts with nearly degenerate d orbitals Fe's Mössbauer splittings were mostly 1.6 to 3 times too large."}, "notes": ["The gradients are for atoms at rest. Vzz is the tensor's principal value of largest size. A coupling is the size of eQVzz/h, for the isotope's tabulated quadrupole moment Q (Stone, IAEA, INDC(NDS)-0833, 2021).", "The gradients are those of the magnetic state, whose order, uneven filling of the orbitals or slight distortion can give a site a gradient or an asymmetry that the structure's symmetry forbids. Where it makes a site's atoms differ, the largest is given. An NQR line leaves out the hyperfine field of that order, which would split it.", "The remaining notes are on the crystal's structure and ground state.", "r²SCAN can choose the wrong magnetic order, or give one to a crystal that really has none."], "caution": "The crystal's structure or ground state is in some doubt; see the notes after the results.", "structure": {"cell": {"a": 7.225, "c": 7.112}, "sites": [["Sr", "3a", 0, 0, 0], ["Tc", "3b", 0, 0, 0.5], ["F", "18h", 0.1208, 0.8792, 0.6703]], "relaxed_in": "r²SCAN", "starting_structure": "a calculated one from the Alexandria database"}, "values": {"sites": {"Sr": {"Vzz_1e21_V_per_m2": 3.96, "asymmetry": 0.0, "Vzz_axis": "along c", "isotope": "87Sr", "quadrupole_coupling_size_MHz": 29.2, "highest_NQR_line_MHz": 4.87}, "Tc": {"Vzz_1e21_V_per_m2": -3.15, "asymmetry": 0.0, "isotope": "99Tc", "quadrupole_coupling_size_MHz": 9.84, "highest_NQR_line_MHz": 1.64}, "F": {"Vzz_1e21_V_per_m2": 10.3, "asymmetry": 0.43}}}, "ground_state": {"method": "r²SCAN", "program": "dft", "energy_above_hull_meV_per_atom": 7, "magnetic_order": "ferromagnetic", "kind_of_order_is_decided_in_this_method": false}, "notes_on_the_results": {"notes": ["The remaining notes are on the crystal's structure and ground state.", "The crystal's relaxation began in space group C2/m with 8 atoms in the primitive cell, and ended within 0.03 Å of the higher symmetry of space group R-3m.", "The crystal lies 7 meV per atom above another structure of this formula, one built by analogy with a form of BaIrF₆, in space group R-3.", "The magnetic order is undecided, since the lowest states are too close to rank with confidence.", "The gap depends on the order: in r²SCAN and on the same k-points, another state, with opposed spins and no net moment, has a gap that is 0.20 eV wider.", "Without a U, the gap in r²SCAN of a compound with moments on an open d shell can be several times too narrow."]}, "run_times": {"this_property": ["r²SCAN single point with electric field gradients (8 atoms, 360 k-points, spin-polarised): 7 s on 16 vCPUs (AMD EPYC)."]}}